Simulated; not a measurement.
{"formula": "LaPd2Au10", "space_group": "Fmmm", "property": "electric field gradients and quadrupole couplings", "method": {"name": "r²SCAN", "program": "our DFT code", "known_error": "These runs use's own PAW data, which differ from the ground state's."}, "notes": ["The gradients are for atoms at rest. Vzz is the tensor's principal value of largest size. A coupling is the size of eQVzz/h, for the isotope's tabulated quadrupole moment Q (Stone, IAEA, INDC(NDS)-0833, 2021). A site's number counts its element's sites in the structure's order.", "Spin–orbit coupling is left out, which can move the gradients at and beside Au. In our tests it moved some heavy elements' by next to nothing, and Bi's in Bi₂Se₃ by over half."], "caution": "Some of these results are doubtful; see the notes after them.", "structure": {"cell": {"a": 5.635, "b": 12.921, "c": 13.48}, "sites": [["La", "4a", 0, 0, 0], ["Pd", "8e", 0.25, 0.25, 0], ["Au", "8d", 0.25, 0, 0.25], ["Au", "16m", 0, 0.109, 0.3935], ["Au", "16m", 0, 0.1759, 0.1674]], "relaxed_in": "r²SCAN", "starting_structure": "a calculated one from the Alexandria database"}, "values": {"sites": {"La": {"Vzz_1e21_V_per_m2": -2.82, "asymmetry": 0.59, "isotope": "139La", "quadrupole_coupling_size_MHz": 14.0, "highest_NQR_line_MHz": 2.9}, "Pd": {"Vzz_1e21_V_per_m2": 6.27, "asymmetry": 0.89, "isotope": "105Pd", "quadrupole_coupling_size_MHz": 100, "highest_NQR_line_MHz": 26.9}, "Au1": {"Vzz_1e21_V_per_m2": -14.2, "asymmetry": 0.76, "Vzz_axis": "at 40° to its shortest bond (to Au)", "isotope": "197Au", "quadrupole_coupling_size_MHz": 188, "highest_NQR_line_MHz": 103}, "Au2": {"Vzz_1e21_V_per_m2": -22.5, "asymmetry": 0.05, "Vzz_axis": "at 31° to its shortest bond (to Pd)", "isotope": "197Au", "quadrupole_coupling_size_MHz": 297, "highest_NQR_line_MHz": 149}, "Au3": {"Vzz_1e21_V_per_m2": 16.4, "asymmetry": 0.85, "Vzz_axis": "towards a neighbouring Au", "isotope": "197Au", "quadrupole_coupling_size_MHz": 217, "highest_NQR_line_MHz": 121}}}, "ground_state": {"method": "r²SCAN", "program": "our DFT code", "energy_above_hull_meV_per_atom": 19, "magnetic_order": "none"}, "notes_on_the_results": {"notes": ["By Löwdin's projections in our DFT code, Au1's d orbitals hold 9.73 electrons, and dxy + dx²−y² − (dxz + dyz)/2 − dz² is +0.02, with z along the axis of Vzz; Au2's d orbitals hold 9.73 electrons, and dxy + dx²−y² − (dxz + dyz)/2 − dz² is +0.03, with z along the axis of Vzz; Au3's d orbitals hold 9.77 electrons, and dxy + dx²−y² − (dxz + dyz)/2 − dz² is +0.03, with z along the axis of Vzz. These counts move charge from anions to cations, so they compare only between sites with like neighbours, and to about 0.03 electron. A positive imbalance makes Vzz more positive, but uneven p orbitals, which aren't counted, often outweigh it.", "The gradient at Pd is what is left of large parts that cancel. In our repeats of gradients over 0.3 × 10²¹ V/m² that passed our other checks, our DFT code's and VASP's sizes differed by over a quarter at 3 of 36 sites of Pd.", "The gradient at Au1, Au2 and Au3 is less sure than the known error says. Those of linear gold(I) were 11 to 38% too small, and those of square-planar gold(III) up to 1.9 mm/s off, most of all where the measured one is near zero.", "At La and Pd, a coarser mesh of k-points may change the gradient by up to a quarter, or by 0.04 × 10²¹ V/m² where it is small.", "Where the asymmetry is near 1, Vzz's sign and axis say little."]}, "run_times": {"this_property": ["Our DFT code, r²SCAN single point with electric field gradients (13 atoms, 864 k-points): 2.3 min on 4 vCPUs (Intel Xeon).", "Our DFT code, r²SCAN single point with electric field gradients on a coarser k-mesh as a check (13 atoms, 384 k-points): 88 s on 4 vCPUs (Intel Xeon).", "Our DFT code, r²SCAN single point (13 atoms, 384 k-points): 24 s on 16 vCPUs (AMD EPYC).", "Together these used 22 vCPU-minutes."]}}